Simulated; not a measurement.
{"formula": "Li4ZrS4", "space_group": "C2/m", "property": "spin–orbit splittings at the band edges", "method": {"name": "r²SCAN with spin–orbit coupling", "program": "dft", "known_error": "In our tests on 11 semiconductors with no atom heavier than tellurium, r²SCAN's split-off energies were typically 5% under the measured ones (in Carrier and Wei, arXiv:cond-mat/0403409), while its gaps are usually too narrow, and its spin splittings have had only one test against measurement (Sakano et al., arXiv:1205.3005)."}, "notes": ["The bands, and so the gap, were made self-consistent with spin–orbit coupling, with no atom moved.", "The crystal has an inversion, which with time reversal keeps every level twofold, so no band's spins are split.", "Coordinates of k are in the reciprocal axes of the conventional cell.", "The remaining notes are on the crystal's structure and ground state.", "The gap in r²SCAN is typically 20 to 30% too narrow, by our tests."], "values": {"r²SCAN_gap_without_the_coupling_eV": 1.57, "r²SCAN_gap_with_the_coupling_eV": 1.57, "valence_top_at": "zone-boundary point k = (1, 0, −0.5)", "conduction_bottom_at": "zone-boundary point k = (1, 0, −0.5)", "valence_spin_splitting_meV": 0, "valence_spin_splitting_coefficient_α_eV_Å": 0, "conduction_spin_splitting_meV": 0, "conduction_spin_splitting_coefficient_α_eV_Å": 0}, "structure": {"cell": {"a": 12.435, "b": 3.734, "c": 9.197, "beta": 125.78}, "sites": [["Li", "4i", 0.2074, 0, 0.8168], ["Li", "4i", 0.35, 0, 0.6231], ["Zr", "2a", 0, 0, 0], ["S", "4i", 0.2299, 0, 0.2991], ["S", "4i", 0.4231, 0, 0.1169]], "relaxed_in": "r²SCAN", "starting_structure": "a calculated one from the Alexandria database"}, "ground_state": {"method": "r²SCAN", "program": "dft", "energy_above_hull_meV_per_atom": 39, "magnetic_order": "none"}, "notes_on_the_results": {"notes": ["Without the coupling, neither edge is a threefold level that lies clear of the other bands, so no split-off energy is given."]}, "run_times": {"this_property": ["r²SCAN+SOC single point with band energies (9 atoms, 60 k-points, with a search for the band edges over many further k-points): 9 s on 16 vCPUs (Intel Xeon)."]}}